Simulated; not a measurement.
{"molecule": "SiMe3(nPr)", "what": "How trimethyl(propyl)silane ionises, takes up an electron and breaks into ions, in the gas", "formula": "C6H16Si", "ligands": {"Me": "methyl", "nPr": "propyl"}, "about": "Each species is calculated as one molecule in vacuum, in its lowest form found. Molecules are chosen to fill series, and some have never been made.", "series": ["The ions of Si(nPr)X3, in the gas", "The ions of SiMe3X, in the gas", "The ions of SiMeₙ(nPr), in the gas", "Ions by the loss of X from Si(nPr)X3, in the gas", "Ions by the loss of Me from SiMe3X, in the gas", "Ions by the loss of nPr from Si(nPr)X3, in the gas", "Ions by the loss of X from SiMe3X, in the gas", "Ions by the loss of nPr from SiMeₙ(nPr), in the gas"], "method": {"program": "PySCF 2.15.1, with density fitting. Our own code converges most of its orbitals, by direct minimisation, moves the atoms, and does some of its sums in a faster order.", "structures": "Relaxed in ωB97X-D3(BJ) and def2-TZVP (def2-SVP on C and H past 12 atoms), with core potentials beyond Kr, and with diffuse s and p functions for an anion. Differences of its forces gave the harmonic vibrations. Hirshfeld's charges and spins rest on spherical, spin-restricted Hartree–Fock atoms in their ground configurations, with fractional fillings.", "search": "A neutral's shapes, conformers and spins were searched with the learned potential OrbMol-v2, and then with DFT. Each ion was relaxed in its likely spins, first in def2-SVP, from the neutral's structure, from forms that the potential proposed and, with up to 8 atoms, from stretched and bent ones. It's the lowest form that any start reached, even if its bonds changed. Other isomers weren't searched for, and may lie lower.", "energies": "Differences of single points on those structures, with all electrons and scalar relativity (X2C), in x2c-TZVPPall with diffuse s, p and d functions (on H, x2c-TZVPall with a diffuse s). Each electronic state is the lowest found in ωB97X-D3(BJ), and the other methods start from it. Open shells are unrestricted, and so is a singlet where that was found to lower it. The main method is ωB97M-V, whose VV10 term is added after convergence, and B2GP-PLYP is a double hybrid. Each species has the spin that is lowest in ωB97M-V, unless all three other functionals put another lower. PBE0, and r²SCAN more so, tend to spread a hole or an extra electron too widely, which makes such ions too stable. An anion counts only if it holds its electron, in ωB97M-V and at its own structure, since the energy of one that doesn't depends on the basis.", "CCSD(T)": "On BHandHLYP's determinant of the same state, in x2c-QZVPPall with diffuse s to f functions (on H, x2c-TZVPPall with diffuse s and p). The empty orbitals are cut to the natural ones with fillings over about 10⁻⁴, and MP2 adds the rest. The valence is correlated, with the outer core of groups 1 to 12 and the filled d shell of groups 13 and 14. It isn't extrapolated to a complete basis.", "shared_terms": "Every method's value includes the same spin–orbit shift, from two-component X2C with Boettger's screening, in a split-valence basis, with 30% exact and 70% non-collinear Slater exchange, whose spin part is scaled where a transition metal's spin would otherwise change. In tests that scaling itself lowered a state by up to 0.14 eV (2% of an ionisation energy), and which states had it isn't recorded. The shift can also miss much of a degenerate level's lowering, which matters most in small radicals of heavy metals. Adiabatic values and thresholds are for 0 K, with the same unscaled zero-point energies. Vertical ones have none. An affinity is positive where the anion lies below the neutral.", "neutrals_whose_search_was_refined_in_PBE0-D3(BJ)_in_dft": ["SiMe3(nPr)", "CH3", "SiMe3", "nPr"]}, "checks_against_measurements": ["On 58 measured vertical ionisation energies of main-group molecules (all closed-shell, and mostly halides, hydrides and organics), ωB97M-V is off by a mean of 0.14 eV (1.3%), which passes the limit of 3% that was set beforehand, as do its trends. It had no case like this one, so this counts as unchecked.", "On 34 measured adiabatic ionisation energies of main-group molecules (mostly small hydrides, halides and alkyls, and none of Ga, In, Sn or Zn), ωB97M-V is off by a mean of 0.16 eV (1.6%), which passes the limit of 3% that was set beforehand, as do its trends. It had no case like this one, so this counts as unchecked.", "On 16 measured thresholds of dissociative ionisation (of halomethanes, three hydrides and three carbonyls), ωB97M-V is off by a mean of 0.25 eV (2.1%), which passes the limit of 3% that was set beforehand, as do its trends. It had no case like this one, so this counts as unchecked.", "Vertical affinities and the other thresholds have no check of their own."], "check_of_the_search": "120 of these molecules, of up to 25 atoms, were drawn at random and calculated again from other starts, with twice the search. Of 63 main-group ones, 59 kept their ionisation energies and adiabatic affinity within 0.05 eV (about 0.5% of an ionisation energy), and in 1 a value changed by over 0.2 eV or only one search found the ion. Of 57 with a transition metal, 54 kept their ionisation energies and adiabatic affinity within 0.05 eV (about 0.5% of an ionisation energy), and in none a value changed by over 0.2 eV or only one search found the ion.", "check_in_a_second_code": "Psi4 1.11 repeated ωB97M-V's single points for 56 small molecules drawn at random, from its own first guess and with no search for the electronic state. Of 99 adiabatic ionisation energies and affinities, 88 agree within 0.02 eV (about 0.2% of an ionisation energy, or 1% of an affinity), and 9 differ by over 0.1 eV. In 8 of those Psi4's total energies are the higher, as they would be if it stopped in a higher state. The median difference is 0.3 meV. ", "ionisation": {"vertical_ionisation_energy": {"eV": {"ωB97M-V": 9.84, "PBE0-D3(BJ)": 9.56, "r²SCAN-D4": 9.37, "B2GP-PLYP-D3(BJ)": 9.79, "CCSD(T)": 9.96}, "agreement": "They agree on its sign, and span 0.59 eV (6% of ωB97M-V's).", "of_which_eV": {"spin–orbit": 0.0}}, "adiabatic_ionisation_energy": {"eV": {"ωB97M-V": 8.78, "PBE0-D3(BJ)": 8.61, "r²SCAN-D4": 8.5, "B2GP-PLYP-D3(BJ)": 8.78, "CCSD(T)": 8.93}, "agreement": "They agree on its sign, and span 0.43 eV (5% of ωB97M-V's).", "of_which_eV": {"zero-point": -0.07, "spin–orbit": 0.0}}, "the_ion's_relaxation_from_the_neutral's_structure_in_ωB97M-V_eV": -0.99, "the_orbital_that_is_emptied_in_ωB97M-V": {"percent_on": {"C 2p": 71, "Si 3p": 14, "H 1s": 11}, "rms_radius_Å": 2.0, "without_that_electron_it_is_a": "doublet"}}, "attachment": {"notes": ["At the neutral's structure, SiMe3(nPr)⁻ isn't bound in these calculations, so no vertical affinity is given.", "No form of SiMe3(nPr)⁻ was found that holds its electron and lies less than 1 eV above SiMe3(nPr), in ωB97X-D3(BJ) and without zero-point energy."]}, "breaking": {"a_threshold_is": "The least energy that an electron has to bring, for two parts at rest in their lowest forms. An ion can appear later than that, since no barrier or rate of breaking is calculated, and attachment happens only at the molecule's resonances, which aren't calculated either. A negative threshold means that the step gives out energy. To break a bond into neutrals or an ion pair, an electron usually has to excite the molecule first, which can take several eV more than the energy given. Only the breaks that are listed were calculated, and another, such as one within a ligand or the loss of H2 or HX, may need less.", "breaks": [{"parts": [{"species": "SiMe2(nPr)", "name": "dimethyl(propyl)silicon", "spins": {"SiMe2(nPr)": "doublet", "SiMe2(nPr)⁺": "singlet", "SiMe2(nPr)⁻": "singlet"}, "in_ωB97M-V_eV": {"adiabatic ionisation energy": 5.84, "adiabatic electron affinity": 1.02}}, {"species": "CH3", "name": "methyl radical", "spins": {"CH3": "doublet", "CH3⁺": "singlet", "CH3⁻": "singlet"}, "in_ωB97M-V_eV": {"adiabatic ionisation energy": 9.74, "adiabatic electron affinity": 0.05}}], "thresholds": [{"bond dissociation energy at 0 K": "SiMe3(nPr) → SiMe2(nPr) + CH3", "eV": {"ωB97M-V": 4.04, "PBE0-D3(BJ)": 3.8, "r²SCAN-D4": 3.63, "B2GP-PLYP-D3(BJ)": 3.87, "CCSD(T)": 3.96}, "agreement": "They agree on its sign, and span 0.41 eV (10% of ωB97M-V's).", "of_which_eV": {"zero-point": -0.21, "spin–orbit": 0.0}}, {"dissociative ionisation": "e⁻ + SiMe3(nPr) → SiMe2(nPr)⁺ + CH3 + 2 e⁻", "eV": {"ωB97M-V": 9.88, "PBE0-D3(BJ)": 9.82, "r²SCAN-D4": 9.73, "B2GP-PLYP-D3(BJ)": 9.85, "CCSD(T)": 10.02}, "agreement": "They agree on its sign, and span 0.29 eV (3% of ωB97M-V's).", "of_which_eV": {"zero-point": -0.21, "spin–orbit": 0.0}, "dissociation_energy_of_SiMe3(nPr)⁺_into_these_in_ωB97M-V_eV": 1.1}, {"dissociative ionisation": "e⁻ + SiMe3(nPr) → SiMe2(nPr) + CH3⁺ + 2 e⁻", "eV": {"ωB97M-V": 13.78, "PBE0-D3(BJ)": 13.79, "r²SCAN-D4": 13.78, "B2GP-PLYP-D3(BJ)": 13.64, "CCSD(T)": 13.76}, "agreement": "They agree on its sign, and span 0.15 eV (1% of ωB97M-V's).", "of_which_eV": {"zero-point": -0.17, "spin–orbit": 0.0}, "dissociation_energy_of_SiMe3(nPr)⁺_into_these_in_ωB97M-V_eV": 5.0}, {"dissociative attachment": "e⁻ + SiMe3(nPr) → SiMe2(nPr)⁻ + CH3", "eV": {"ωB97M-V": 3.02, "PBE0-D3(BJ)": 3.0, "r²SCAN-D4": 2.85, "B2GP-PLYP-D3(BJ)": 3.0, "CCSD(T)": 2.94}, "agreement": "They agree on its sign, and span 0.17 eV (6% of ωB97M-V's).", "of_which_eV": {"zero-point": -0.28, "spin–orbit": 0.0}}, {"dissociative attachment": "e⁻ + SiMe3(nPr) → SiMe2(nPr) + CH3⁻", "eV": {"ωB97M-V": 3.99, "PBE0-D3(BJ)": 3.87, "r²SCAN-D4": 3.76, "B2GP-PLYP-D3(BJ)": 3.92, "CCSD(T)": 3.9}, "agreement": "They agree on its sign, and span 0.23 eV (6% of ωB97M-V's).", "of_which_eV": {"zero-point": -0.24, "spin–orbit": 0.0}}, {"ion pair": "e⁻ + SiMe3(nPr) → SiMe2(nPr)⁺ + CH3⁻ + e⁻", "eV": {"ωB97M-V": 9.83, "PBE0-D3(BJ)": 9.9, "r²SCAN-D4": 9.86, "B2GP-PLYP-D3(BJ)": 9.9, "CCSD(T)": 9.97}, "agreement": "They agree on its sign, and span 0.14 eV (1% of ωB97M-V's).", "of_which_eV": {"zero-point": -0.24, "spin–orbit": 0.0}}]}, {"parts": [{"species": "SiMe3", "name": "trimethylsilyl radical", "spins": {"SiMe3": "doublet", "SiMe3⁺": "singlet", "SiMe3⁻": "singlet"}, "in_ωB97M-V_eV": {"adiabatic ionisation energy": 6.05, "adiabatic electron affinity": 0.92}}, {"species": "nPr", "name": "propyl radical", "spins": {"nPr": "doublet", "nPr⁺": "singlet", "nPr⁻": "singlet"}, "in_ωB97M-V_eV": {"adiabatic ionisation energy, to nPr⁺ (rearranged)": 7.09, "adiabatic electron affinity": -0.07}, "notes": ["nPr⁺ has 1 stretched or broken C–H bond (1.97 Å) and 1 new C–H contact at a bonding distance (1.12 Å).", "In the search's def2-SVP, the lowest form with the neutral's bonds is a singlet 0.4 eV higher, which may not be a minimum."]}], "thresholds": [{"bond dissociation energy at 0 K": "SiMe3(nPr) → SiMe3 + nPr", "eV": {"ωB97M-V": 3.87, "PBE0-D3(BJ)": 3.61, "r²SCAN-D4": 3.44, "B2GP-PLYP-D3(BJ)": 3.72, "CCSD(T)": 3.82}, "agreement": "They agree on its sign, and span 0.43 eV (11% of ωB97M-V's).", "of_which_eV": {"zero-point": -0.19, "spin–orbit": 0.0}}, {"dissociative ionisation": "e⁻ + SiMe3(nPr) → SiMe3⁺ + nPr + 2 e⁻", "eV": {"ωB97M-V": 9.91, "PBE0-D3(BJ)": 9.85, "r²SCAN-D4": 9.73, "B2GP-PLYP-D3(BJ)": 9.88, "CCSD(T)": 10.07}, "agreement": "They agree on its sign, and span 0.34 eV (3% of ωB97M-V's).", "of_which_eV": {"zero-point": -0.21, "spin–orbit": 0.0}, "dissociation_energy_of_SiMe3(nPr)⁺_into_these_in_ωB97M-V_eV": 1.13}, {"dissociative ionisation": "e⁻ + SiMe3(nPr) → SiMe3 + nPr⁺ (rearranged) + 2 e⁻", "eV": {"ωB97M-V": 10.95, "PBE0-D3(BJ)": 10.81, "r²SCAN-D4": 10.69, "B2GP-PLYP-D3(BJ)": 10.9, "CCSD(T)": 11.1}, "agreement": "They agree on its sign, and span 0.41 eV (4% of ωB97M-V's).", "of_which_eV": {"zero-point": -0.18, "spin–orbit": 0.0}, "dissociation_energy_of_SiMe3(nPr)⁺_into_these_in_ωB97M-V_eV": 2.17}, {"dissociative attachment": "e⁻ + SiMe3(nPr) → SiMe3⁻ + nPr", "eV": {"ωB97M-V": 2.94, "PBE0-D3(BJ)": 2.89, "r²SCAN-D4": 2.76, "B2GP-PLYP-D3(BJ)": 2.94, "CCSD(T)": 2.9}, "agreement": "They agree on its sign, and span 0.18 eV (6% of ωB97M-V's).", "of_which_eV": {"zero-point": -0.25, "spin–orbit": 0.0}}, {"dissociative attachment": "e⁻ + SiMe3(nPr) → SiMe3 + nPr⁻", "eV": {"ωB97M-V": 3.94, "PBE0-D3(BJ)": 3.79, "r²SCAN-D4": 3.65, "B2GP-PLYP-D3(BJ)": 3.85, "CCSD(T)": 3.84}, "agreement": "They agree on its sign, and span 0.29 eV (7% of ωB97M-V's).", "of_which_eV": {"zero-point": -0.23, "spin–orbit": 0.0}}, {"ion pair": "e⁻ + SiMe3(nPr) → SiMe3⁺ + nPr⁻ + e⁻", "eV": {"ωB97M-V": 9.99, "PBE0-D3(BJ)": 10.03, "r²SCAN-D4": 9.94, "B2GP-PLYP-D3(BJ)": 10.01, "CCSD(T)": 10.1}, "agreement": "They agree on its sign, and span 0.16 eV (2% of ωB97M-V's).", "of_which_eV": {"zero-point": -0.25, "spin–orbit": 0.0}}]}], "notes": ["In ωB97M-V the lowest dissociative ionisation here is e⁻ + SiMe3(nPr) → SiMe2(nPr)⁺ + CH3 + 2 e⁻, at 9.88 eV. It's the lowest in the other methods too.", "In ωB97M-V the lowest dissociative attachment here is e⁻ + SiMe3(nPr) → SiMe3⁻ + nPr, at 2.94 eV. It's the lowest in the other methods too."]}, "structures": [{"species": "SiMe3(nPr)", "spin": "singlet", "in_ωB97X-D3(BJ)": {"parts": [{"part": "Si", "count": 1, "Hirshfeld_charge_e": 0.38}, {"part": "Me", "count": 3, "distances_Å": {"Si–C": 1.876}, "Hirshfeld_charge_e": -0.1}, {"part": "nPr", "count": 1, "distances_Å": {"Si–C": 1.879}, "Hirshfeld_charge_e": -0.09}], "angles_degrees": {"C–Si–C": [109, 110]}, "zero_point_energy_eV": 5.606, "atoms_Å": "Si 0.000 0.000 0.000; C 0.305 -0.845 1.647; H 0.360 -1.939 1.523; H 1.253 -0.513 2.100; H -0.505 -0.627 2.361; C 1.426 -0.370 -1.161; H 2.387 -0.034 -0.739; H 1.289 0.133 -2.131; H 1.506 -1.453 -1.351; C -1.595 -0.644 -0.746; H -2.453 -0.442 -0.084; H -1.800 -0.166 -1.718; H -1.546 -1.732 -0.910; C 0.932 4.034 1.053; C 1.088 2.526 0.861; C -0.151 1.856 0.254; H 0.736 4.536 0.091; H 0.085 4.261 1.722; H 1.837 4.486 1.491; H 1.321 2.057 1.834; H 1.965 2.330 0.219; H -1.031 2.047 0.895; H -0.386 2.320 -0.722"}}, {"species": "SiMe3(nPr)⁺", "spin": "doublet", "⟨S²⟩_in_ωB97M-V": 0.75, "starts_relaxed": {"by the learned potential": 28, "by DFT": 3}, "in_ωB97X-D3(BJ)": {"parts": [{"part": "Si", "count": 1, "Hirshfeld_charge_e": 0.5, "Hirshfeld_spin": 0.18}, {"part": "Me", "count": 3, "distances_Å": {"Si–C": 1.841}, "Hirshfeld_charge_e": 0.03, "Hirshfeld_spin": 0.04}, {"part": "nPr", "count": 1, "distances_Å": {"Si–C": 2.214}, "Hirshfeld_charge_e": 0.41, "Hirshfeld_spin": 0.7}], "angles_degrees": {"C–Si–C": [99, 101, 103, 115, 116, 117]}, "zero_point_energy_eV": 5.538, "atoms_Å": "Si 0.000 0.000 0.000; C 0.593 -0.021 1.742; H 0.713 -1.084 2.024; H 1.567 0.469 1.880; H -0.140 0.422 2.433; C 1.198 -0.494 -1.308; H 2.197 -0.059 -1.159; H 0.837 -0.250 -2.318; H 1.300 -1.594 -1.250; C -1.746 -0.532 -0.245; H -2.441 0.002 0.420; H -2.078 -0.419 -1.287; H -1.804 -1.605 0.011; C 2.156 2.894 0.242; C 1.054 2.812 -0.811; C -0.220 2.162 -0.420; H 1.767 3.250 1.209; H 2.634 1.915 0.398; H 2.942 3.590 -0.083; H 1.420 2.417 -1.772; H 0.712 3.847 -1.063; H -0.629 2.373 0.581; H -0.975 2.014 -1.206"}}], "run_times": ["ωB97X-D3(BJ) relaxations of a neutral species, with its vibrations, and its single points in four functionals and with spin–orbit coupling, and its ions at that structure, its Hartree–Fock orbitals and its dipole in small fields, in PySCF, 2 runs (19 to 23 atoms): 585 to 778 s each on 8 vCPUs (AMD EPYC, Intel Xeon).", "CCSD(T) in a quadruple-zeta basis, in PySCF, 9 runs (19 to 23 atoms): 205 to 8,077 s each on 16 vCPUs (AMD EPYC, Intel Xeon).", "search over the ions' shapes, conformers and spins, with the learned potential OrbMol-v2, 5 runs (4 to 23 atoms): 24 to 108 s each on 4 vCPUs (AMD EPYC).", "ωB97X-D3(BJ) relaxations of a cation, with its vibrations, and its single points in four functionals and with spin–orbit coupling, in PySCF, 2 runs (19 to 23 atoms): 425 to 907 s each on 8 vCPUs (Intel Xeon).", "ωB97X-D3(BJ) relaxations of an anion, in PySCF (23 atoms): 290 s on 8 vCPUs (AMD EPYC).", "search over shapes, conformers and spins, with the learned potential OrbMol-v2 (19 atoms): 64 s on 4 vCPUs (AMD EPYC).", "ωB97X-D3(BJ) relaxations of an anion, with its vibrations, and its single points in four functionals and with spin–orbit coupling, in PySCF (19 atoms): 355 s on 8 vCPUs (AMD EPYC).", "ωB97X-D3(BJ) relaxations of a neutral species, with its vibrations, and its single points in four functionals and with spin–orbit coupling, and its ions at that structure, its Hartree–Fock orbitals and its dipole in small fields, in PySCF, 3 runs (4 to 13 atoms): 35 to 498 s each on 4 vCPUs (AMD EPYC).", "CCSD(T) in a quadruple-zeta basis, in PySCF, 6 runs (4 to 10 atoms): 9 to 177 s each on 4 vCPUs (AMD EPYC, Intel Xeon).", "ωB97X-D3(BJ) relaxations of a cation, with its vibrations, and its single points in four functionals and with spin–orbit coupling, in PySCF, 3 runs (4 to 13 atoms): 17 to 216 s each on 4 vCPUs (AMD EPYC).", "ωB97X-D3(BJ) relaxations of an anion, with its vibrations, and its single points in four functionals and with spin–orbit coupling, in PySCF, 3 runs (4 to 13 atoms): 29 to 319 s each on 4 vCPUs (AMD EPYC).", "CCSD(T) in a quadruple-zeta basis, in PySCF, 3 runs (13 atoms): 74 to 508 s each on 8 vCPUs (AMD EPYC)."]}